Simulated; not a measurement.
{"formula": "K2ReF6", "space_group": "P-3m1", "property": "orbital make-up of the electronic states", "method": {"name": "r²SCAN, with Löwdin's projections of the states", "program": "our DFT code", "known_error": "In our tests on 61 crystals, our DFT code and VASP agreed within 0.05 eV on a centre and 1 point on a share nine times in ten, but another choice of orbitals often changes a share by 10 to 60% of itself, and typically moves a centre by 0.1 eV, or by 0.3 for an early metal's d and 0.7 for a metal's p."}, "notes": ["Our DFT code projects the states on free atoms' orbitals, made orthogonal by Löwdin's method, and our own script averages over energy, so counts and shares are approximate.", "A shell's centre is the mean energy of the middle 80% of its filled states, over all its element's atoms, and its marks are the means around their 10% and 90% points. Its count includes its share of the bonds, so a formally empty shell has one too.", "What a shell has below the lowest energy that is counted, as in the 2s bands of N, O and F, is left out, so its count can be short.", "Energies are from the valence-band top, and states are counted down to −12 eV, or −17 for K 3p. A shell may have gaps between its marks, so its centre is a mean and needn't be a level. Weight in a distant band can pull a mark far out, and the centre too.", "The shares of the highest filled and the lowest empty state are means over any states that are degenerate with them. Those within 0.3 eV can differ, since a flatter band nearby can outweigh that state.", "The rest of the states lies in shells that aren't named, such as most elements' outer s, or in no orbital, as between the atoms. Most metals' empty p shells aren't projected on, so their neighbours' counts and shares take in part of that weight.", "These states are calculated without spin–orbit coupling, which would split Re 5d.", "The remaining notes are on the crystal's structure and ground state.", "With spin–orbit coupling a gap in r²SCAN is usually too narrow, so it needn't be nearer the real one than the gap without.", "The magnetic orders were compared without spin–orbit coupling, which is strong on Re, and can change which is lowest.", "r²SCAN can choose the wrong magnetic order, or give one to a crystal that really has none."], "caution": "The crystal's structure or ground state is in some doubt; see the notes after the results.", "values": {"filled_shells": {"K 3p": {"electrons_per_atom": 6.0, "centre_eV": -12.74, "lower_mark_eV": -12.8, "upper_mark_eV": -12.7}, "Re 5d": {"electrons_per_atom": 4.4, "centre_eV": -3.47, "lower_mark_eV": -7.0, "upper_mark_eV": 0.0}, "F 2p": {"electrons_per_atom": 5.6, "centre_eV": -5.03, "lower_mark_eV": -6.8, "upper_mark_eV": -3.9}}, "shares_within_0.3_eV_of_the_valence_band_top_percent": {"Re 5d": 68, "F 2p": 30, "the rest": 2}, "shares_within_0.3_eV_of_the_conduction_band_bottom_percent": {"Re 5d": 81, "F 2p": 17, "the rest": 2}, "shares_of_the_highest_filled_state_percent": {"Re 5d": 67, "F 2p": 31, "the rest": 2}, "shares_of_the_lowest_empty_state_percent": {"Re 5d": 80, "F 2p": 17, "the rest": 3}}, "structure": {"cell": {"a": 5.851, "c": 4.523}, "sites": [["K", "2d", "1/3", "2/3", 0.2909], ["Re", "1a", 0, 0, 0], ["F", "6i", 0.164, 0.836, 0.7699]], "relaxed_in": "r²SCAN", "starting_structure": "a measured one from the Crystallography Open Database"}, "ground_state": {"method": "r²SCAN", "program": "our DFT code", "energy_above_hull_meV_per_atom": 0, "magnetic_order": "antiferromagnetic"}, "notes_on_the_results": {"notes": ["The highest energy at which K 3p holds most of the states is −12.61 eV, and the next band begins 5.35 eV above that.", "The remaining notes are on the crystal's structure and ground state.", "Only estimates put some other structures of this formula higher, so one may still be lower. They rest partly on stored DFT results in our DFT code's r²SCAN+rVV10 and VASP's r²SCAN, shifted by a fit to the scale of our DFT code's r²SCAN, and partly on a structure that a learned potential relaxed, and DFT didn't.", "Without a U, the gap in r²SCAN of a compound with moments on an open d shell can be several times too narrow."]}, "run_times": {"this_property": ["Our DFT code, r²SCAN single point with density of states (18 atoms, 5×5×5 k-mesh, 11×11×11 k-mesh for the density of states, spin-polarised): 75 s on 16 vCPUs (AMD EPYC)."]}}